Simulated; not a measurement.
{"formula": "Mg3VO4", "space_group": "P2/c", "property": "Bader charges", "method": {"name": "r²SCAN+U (U = 1 eV on V), with Bader's analysis of the density", "program": "our DFT code", "known_error": "In our tests on over 100 crystals, our DFT code's and VASP's mean charges of an element differed by 0.01 e in the median, and by about 0.3 e at most, in perchlorates, where our DFT code's match a calculation with all the electrons."}, "notes": ["A Bader charge is not an oxidation state: in a salt it's usually smaller, and in an alloy it also counts how the atoms share the space.", "Our own script averages the atoms' charges, and gives any maximum of the density on a bond between two like atoms of a non-metal or metalloid to those atoms.", "The remaining notes are on the crystal's structure and ground state.", "In our tests on oxides, the gap in r²SCAN with a U missed measured ones by 0.5 eV on average, and was about as often too wide as too narrow.", "r²SCAN+U can choose the wrong magnetic order, or give one to a crystal that really has none."], "caution": "The crystal's structure or ground state is in some doubt; see the notes after the results.", "structure": {"cell": {"a": 5.203, "b": 5.996, "c": 5.162, "beta": 109.34}, "sites": [["Mg", "2e", 0, 0.1236, 0.25], ["Mg", "2e", 0, 0.626, 0.25], ["Mg", "2f", 0.5, 0.8769, 0.25], ["V", "2f", 0.5, 0.3792, 0.25], ["O", "4g", 0.2398, 0.3691, 0.5001], ["O", "4g", 0.2485, 0.1219, 0.9962]], "relaxed_in": "r²SCAN+U (U = 1 eV on V)", "starting_structure": "a calculated one from the Open Quantum Materials Database"}, "values": {"mean_charges_e": {"Mg": 1.75, "V": 1.45, "O": -1.67}, "mean_basin_volumes_Å3": {"Mg": 4.5, "V": 9.5, "O": 13.3}}, "ground_state": {"method": "r²SCAN+U", "program": "our DFT code", "energy_above_hull_meV_per_atom": 4, "magnetic_order": "antiferromagnetic"}, "notes_on_the_results": {"notes": ["The remaining notes are on the crystal's structure and ground state.", "The lowest calculated mixture of competing phases rests on the fitted energy of V, with which that metal's compounds are usually off by 0.1 eV for each of its atoms, and seldom by over 0.3. Alloys and other metal-rich compounds of V are left out in r²SCAN+U, and one of them might lower the mixture."]}, "run_times": {"this_property": ["Our DFT code, r²SCAN+U single point with Bader charges (32 atoms, 144 k-points, spin-polarised): 33 s on 16 vCPUs (AMD EPYC)."]}}